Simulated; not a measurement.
{"formula": "GaCrSbO6", "space_group": "P4_2nm", "property": "electric field gradients and quadrupole couplings", "method": {"name": "r²SCAN+U (U = 1 eV on Cr)", "program": "dft", "known_error": "In our tests on 74 crystals, none a known magnet or with a U, 83 quadrupole couplings lay typically 10% from the measured ones, but small ones can be far off, and in four salts with nearly degenerate d orbitals Fe's Mössbauer splittings were mostly 1.6 to 3 times too large."}, "notes": ["The gradients are for atoms at rest. Vzz is the tensor's principal value of largest size. A coupling is the size of eQVzz/h, for the isotope's tabulated quadrupole moment Q (Stone, IAEA, INDC(NDS)-0833, 2021). A site's number counts its element's sites in the structure's order.", "Spin–orbit coupling is left out, which can move the gradients at and beside Sb. In our tests it moved some heavy elements' by next to nothing, and Bi's in Bi₂Se₃ by over half.", "The gradients are those of the magnetic state, whose order, uneven filling of the orbitals or slight distortion can give a site a gradient or an asymmetry that the structure's symmetry forbids. Where it makes a site's atoms differ, the largest is given. An NQR line leaves out the hyperfine field of that order, which would split it.", "The remaining notes are on the crystal's structure and ground state.", "r²SCAN+U can choose the wrong magnetic order, or give one to a crystal that really has none."], "caution": "The crystal's structure or ground state is in some doubt; see the notes after the results.", "structure": {"cell": {"a": 4.528, "c": 9.055}, "sites": [["Ga", "2a", 0, 0, 0], ["Cr", "2a", 0, 0, 0.3319], ["Sb", "2a", 0, 0, 0.6651], ["O", "4c", 0.1921, 0.1921, 0.1686], ["O", "4c", 0.1942, 0.1942, 0.4945], ["O", "4c", 0.2029, 0.2029, 0.8325]], "relaxed_in": "r²SCAN+U (U = 1 eV on Cr)", "starting_structure": "a calculated one from the Alexandria database"}, "values": {"sites": {"Ga": {"Vzz_1e21_V_per_m2": 2.43, "asymmetry": 0.05, "isotope": "69Ga", "quadrupole_coupling_size_MHz": 10.1, "highest_NQR_line_MHz": 5.03}, "Cr": {"Vzz_1e21_V_per_m2": -9.91, "asymmetry": 0.3, "isotope": "53Cr", "quadrupole_coupling_size_MHz": 35.9, "highest_NQR_line_MHz": 18.2}, "Sb": {"Vzz_1e21_V_per_m2": 4.58, "asymmetry": 0.26, "Vzz_axis": "at right angles to c", "isotope": "121Sb", "quadrupole_coupling_size_MHz": 60.2, "highest_NQR_line_MHz": 17.8}, "O1": {"Vzz_1e21_V_per_m2": -9.08, "asymmetry": 0.74, "isotope": "17O", "quadrupole_coupling_size_MHz": 5.62, "highest_NQR_line_MHz": 1.55}, "O2": {"Vzz_1e21_V_per_m2": -9.56, "asymmetry": 0.42, "isotope": "17O", "quadrupole_coupling_size_MHz": 5.92, "highest_NQR_line_MHz": 1.72}, "O3": {"Vzz_1e21_V_per_m2": -7.77, "asymmetry": 0.73, "isotope": "17O", "quadrupole_coupling_size_MHz": 4.81, "highest_NQR_line_MHz": 1.33}}}, "ground_state": {"method": "r²SCAN+U", "program": "dft", "energy_above_hull_meV_per_atom": 27, "magnetic_order": "antiferromagnetic", "kind_of_order_is_decided_in_this_method": false}, "notes_on_the_results": {"notes": ["By Löwdin's projections, Sb's p orbital along the axis of Vzz holds 0.57 electrons, and the two across it 0.58 each on average. These counts move charge from anions to cations, so they compare only between sites with like neighbours, and to about 0.03 electron. In our tests an imbalance of under 0.2 electron followed the gradient poorly.", "The remaining notes are on the crystal's structure and ground state.", "The magnetic order is undecided, since the lowest states are too close to rank with confidence.", "The gap depends on the order: in r²SCAN+U and on the same k-points, another state, with a net moment of 2.0 μB per formula unit, has a gap that is 0.29 eV narrower.", "The electrons with a U may settle in several states, and this is the lowest that a search found in this cell.", "In our tests on oxides of tetravalent or pentavalent Cr, so narrow a gap in r²SCAN with a U was typically a quarter of HSE06's. So it may be several times too narrow, though the only one that we could set against measurement was too wide."]}, "run_times": {"this_property": ["r²SCAN+U single point with electric field gradients (36 atoms, 100 k-points, spin-polarised): 25 s on 16 vCPUs (AMD EPYC).", "r²SCAN+U single point (36 atoms, 100 k-points, spin-polarised): 31 s on 16 vCPUs (AMD EPYC).", "Together these used 15 vCPU-minutes."]}}